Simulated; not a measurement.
{"formula": "KGaH4", "space_group": "Pnma", "property": "Seebeck coefficient against doping and temperature", "of": {"carriers": "holes"}, "method": {"name": "Boltzmann equation at a constant relaxation time, on HSE06's bands with spin–orbit coupling, as our own script fitted them to its levels and r²SCAN's", "program": "Our DFT code and BoltzTraP2 26.3.1", "known_error": "In our only tests with gaps over 1 eV in r²SCAN, on three oxides and TiCoSb, whose gaps reach 2.2 eV, it fell short of all 14 measured coefficients, typically by a third. Our checks add no k-points between the lines that a note describes, so a value can occasionally be off by several times what they show, above all where many bands cross near an edge, as in a supercell."}, "notes": ["Each mass is that of one parabolic band with as many holes and the same conductivity or Seebeck coefficient.", "The values without an axis are for grains of all orientations side by side.", "While one sign of carrier conducts, the coefficient depends on how the relaxation time changes with energy, and not on its length. The second set of values has scattering in proportion to the density of states, which in doped crystals missed measurements by more, nearly always falling short, and sometimes had the wrong sign.", "Doping only moves the Fermi level in the static crystal's bands, which is crude at 10²¹ per cm³. Phonon drag and polarons are left out, and whether the crystal can be so doped or so heated isn't calculated.", "The remaining notes are on the crystal's structure and ground state.", "The gap in r²SCAN is typically 20 to 30% too narrow, by our tests."], "caution": "Some of these results are doubtful; see the notes after them.", "values": {"net_doping_per_cm3": [1e+18, 1e+19, 1e+20, 1e+21], "seebeck_coefficient_microvolt_per_K": {"300 K": [670, 472, 278, 112], "600 K": [764, 565, 368, 180], "900 K": [809, 611, 413, 219]}, "seebeck_coefficient_with_scattering_by_density_of_states_microvolt_per_K": {"300 K": [602, 404, 212, 60], "600 K": [701, 503, 306, 126], "900 K": [758, 560, 362, 173]}, "seebeck_coefficient_by_axis_microvolt_per_K": {"a": {"300 K": [669, 471, 277, 109], "600 K": [752, 553, 356, 165], "900 K": [791, 592, 394, 198]}, "b": {"300 K": [666, 468, 274, 111], "600 K": [772, 573, 377, 193], "900 K": [822, 624, 426, 233]}, "c": {"300 K": [677, 479, 287, 118], "600 K": [771, 572, 375, 186], "900 K": [818, 619, 421, 227]}}, "conductivity_over_relaxation_time_1e18_per_ohm_m_s": {"300 K": [0.016, 0.16, 1.5, 13], "600 K": [0.012, 0.12, 1.2, 10], "900 K": [0.0093, 0.093, 0.93, 8.6]}, "conductivity_over_relaxation_time_by_axis_1e18_per_ohm_m_s": {"a": {"300 K": [0.019, 0.19, 1.9, 16], "600 K": [0.014, 0.14, 1.4, 12], "900 K": [0.01, 0.1, 1.0, 9.1]}, "b": {"300 K": [0.016, 0.16, 1.5, 12], "600 K": [0.012, 0.12, 1.2, 11], "900 K": [0.0099, 0.099, 0.98, 9.3]}, "c": {"300 K": [0.012, 0.12, 1.2, 11], "600 K": [0.0096, 0.096, 0.96, 8.8], "900 K": [0.0079, 0.079, 0.79, 7.4]}}, "fermi_level_below_the_valence_band_top_eV": {"300 K": [-0.14, -0.08, -0.01, 0.07], "600 K": [-0.34, -0.22, -0.1, 0.04], "900 K": [-0.56, -0.39, -0.21, -0.01]}, "conductivity_mass_in_electron_masses": {"300 K": [1.8, 1.8, 1.8, 2.2], "600 K": [2.4, 2.4, 2.4, 2.7], "900 K": [3.0, 3.0, 3.0, 3.3]}, "seebeck_mass_in_electron_masses": {"300 K": [3.9, 3.9, 4.0, 4.1], "600 K": [4.0, 4.0, 4.1, 4.0], "900 K": [3.8, 3.8, 3.8, 3.8]}, "highest_power_factor_over_relaxation_time_1e10_W_per_m_K2_s": {"300 K": 17, "600 K": 34, "900 K": 41}, "doping_at_that_power_factor_per_cm3": {"300 K": 5e+20, "600 K": 1e+21, "900 K": 1e+21}, "seebeck_coefficient_at_that_power_factor_microvolt_per_K": {"300 K": 152, "600 K": 180, "900 K": 219}, "gap_of_these_bands_eV": 6.23}, "structure": {"cell": {"a": 8.944, "b": 5.511, "c": 7.213}, "sites": [["K", "4c", 0.1793, 0.25, 0.1651], ["Ga", "4c", 0.0668, 0.25, 0.6905], ["H", "4c", 0.1998, 0.25, 0.546], ["H", "4c", 0.4078, 0.25, 0.904], ["H", "8d", 0.0835, 0.0175, 0.8198]], "relaxed_in": "r²SCAN", "starting_structure": "a measured one, of the deuterated compound, from the Crystallography Open Database"}, "ground_state": {"method": "r²SCAN", "program": "our DFT code", "energy_above_hull_meV_per_atom": 0, "magnetic_order": "none"}, "notes_on_the_results": {"notes": ["The bands are r²SCAN's, corrected by a fit to HSE06's own levels at 38 k-points. Near the edges the fit misses a point that is left out of it by about 2 meV, on average.", "The bands have a gap of 6.23 eV, against a gap of 5.56 eV in r²SCAN with spin–orbit coupling.", "Within 0.3 eV of their top, the valence bands have maxima at a point near k = (0, 0.35, 0.38) (4 valleys), at a point near k = (0, 0.35, 0.5) (2 valleys, 0.04 eV lower), at Γ (one valley, 0.04 eV lower), at a point near k = (0, 0.21, 0) (2 valleys, 0.15 eV lower) and further off at other points. Here k is in the reciprocal axes of the conventional cell. Valleys with a barrier of under 15 meV between them count as one. Where two bands cross, the interpolation can make the crossing look like a valley.", "The sums count the calculated bands' states within 1.2 eV of the band edges, with BoltzTraP2's limit on the Fermi function's argument (fd._FD_XMAX) set to 60. For the second set, our script finds the mean squared velocity at each energy in bins of 0.005 meV, on up to eight randomly shifted k-meshes.", "BoltzTraP2 interpolated the bands from 680 k-points that symmetry leaves distinct, and misses further points near the edges by about 1 meV. The crystal's lattice planes lie up to 8.9 Å apart, so each k-point near a band edge was put on a line of 12 across the zone, at right angles to those planes. As a check, the sums were repeated with lines of half as many, and with a Fourier series that is smoother from one line to the next, each time with other random shifts. That changes the given tables of Seebeck coefficients and conductivities by 2% or less, with a coefficient's size taken as at least 86 μV/K and at most 500.", "The highest power factor is sought among the dopings of 10¹⁷ to 10²¹ per cm³ that give the coefficient the carriers' own sign, and leave the Fermi level within 0.5 eV of the gap. At 600 and 900 K it is still rising at one of those limits.", "The remaining notes are on the crystal's structure and ground state.", "An estimate puts this formula's other structure higher. It rests on a stored DFT result in ABINIT's r²SCAN, shifted by a fit to the scale of our DFT code's r²SCAN. Only the shift depends on a structure that a learned potential relaxed."]}, "run_times": {"this_property": ["Our DFT code, r²SCAN+SOC single point with band energies, 6 runs (24 atoms, 36 k-points): from 12 s (bands at 6 k-points) to 62 s (bands at 102 k-points) on 16 vCPUs, summing to 2.8 min.", "Gaussian-process model of a hybrid's correction to the bands, 3 runs: 3 s each on 4 vCPUs (AMD EPYC), summing to 9 s.", "Our DFT code, HSE06+SOC single point with band energies, 2 runs (24 atoms, 12 k-points, light settings): 62 s (bands at 14 k-points) and 3.2 min (bands at 18 k-points) on 16 vCPUs.", "Our DFT code, r²SCAN+SOC single point with band energies, 4 runs (24 atoms, 36 k-points): from 40 s (bands at 104 k-points) to 2.1 min (bands at 103 k-points) on 16 vCPUs (Intel Xeon), summing to 4.3 min.", "BoltzTraP2, band interpolation and Boltzmann transport, 3 runs (24 atoms, 18 bands): from 30 s (680 irreducible k-points) to 38 s (474 irreducible k-points) on 4 vCPUs (AMD EPYC), summing to 1.7 min.", "BoltzTraP2, band interpolation and search for valleys (24 atoms, 18 bands, 271 irreducible k-points): 10 s on 4 vCPUs (AMD EPYC).", "Together these used 3.2 vCPU-hours."]}}